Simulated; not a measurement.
{"formula": "Ca3RhGe3", "space_group": "Cmcm", "property": "relaxed structure and formation energy", "method": {"name": "r²SCAN", "program": "dft", "known_error": "On alloys and other crystals with few anions or none in our tests, it missed measured formation enthalpies by 0.05 eV per atom and volumes by 1.5% on average. Its competing phases and elements may have used any of our builds. Put on one zero, their energies agreed within 0.13 meV per atom in nine of ten, but about one magnetic run in fifty ended in another state."}, "notes": ["A learned potential took the relaxation's first steps, and DFT finished it. No distortion of lower symmetry was looked for, except any that an order of spins or orbitals brings, so the crystal may be unstable against one.", "The hull is built from a list of measured and predicted phases of these elements, in the same method. Most of those were relaxed by a learned potential and then loosely by DFT, which in a few left the potential's cell as it was.", "In our tests the cohesive energies of 22 transition metals missed by 0.4 eV per atom on average, and a compound carries its elements' errors in proportion.", "The states at the Fermi level are averaged over about 0.1 eV.", "A label such as Ca1 counts that element's sites, in the structure's order.", "The formation energy is relative to fcc Ca, fcc Rh and diamond Ge.", "Our list of phases has no other structure of this formula, so none was compared."], "values": {"formation_energy_eV_per_atom": -0.728, "energy_above_hull_meV_per_atom": 61, "cohesive_energy_eV_per_atom": 4.06, "band_gap_eV": 0.0, "states_at_fermi_level_per_eV_per_atom": 0.49, "unenhanced_sommerfeld_coefficient_mJ_per_K2_per_mol_of_atoms": 1.16, "density_g_per_cm3": 4.76, "volume_Å3_per_atom": 21.97, "magnetic_order": "none", "dimensions_of_bonding": 3, "is_polar": false, "nearest_neighbours_Å": {"Rh–Ge": 2.55, "Ge–Ge": 2.63, "Ca–Ge": 3.03}, "neighbours": {"Ca1": "7 Ge (2 at 3.09, 4 at 3.11 and 1 at 3.12 Å), 2 Rh at 3.40 Å and 6 Ca (2 at 3.66 and 4 at 3.73 Å)", "Ca2": "6 Ge at 3.03 to 3.12 Å, 3 Rh (1 at 3.32 and 2 at 3.44 Å) and 5 Ca (2 at 3.53, 1 at 3.66 and 2 at 3.73 Å)", "Rh": "4 Ge at 2.55 Å and 8 Ca (2 at 3.32, 2 at 3.40 and 4 at 3.44 Å)", "Ge1": "2 Ge at 2.63 Å (110° apart) and 7 Ca (4 at 3.03, 2 at 3.09 and 1 at 3.12 Å)", "Ge2": "2 Rh at 2.55 Å, 2 Ge at 2.63 and 2.85 Å and 6 Ca at 3.07 to 3.12 Å"}, "lowest_mixture_of_other_formulas": [{"formula": "CaGe", "space_group": "Cmcm", "share_of_atoms": 0.429, "formation_energy_eV_per_atom": -0.757, "structure_is_from": "the Materials Project"}, {"formula": "CaRh2Ge2", "space_group": "I4/mmm", "share_of_atoms": 0.357, "formation_energy_eV_per_atom": -0.867, "structure_is_from": "the Materials Project"}, {"formula": "Ca2Ge", "space_group": "Pnma", "share_of_atoms": 0.214, "formation_energy_eV_per_atom": -0.723, "structure_is_from": "the Materials Project"}], "energy_above_that_mixture_meV_per_atom": 61}, "structure": {"cell": {"a": 4.218, "b": 10.738, "c": 13.581}, "sites": [["Ca", "4c", 0, 0.0029, 0.25], ["Ca", "8f", 0, 0.2812, 0.6014], ["Rh", "4a", 0, 0, 0], ["Ge", "4c", 0, 0.2931, 0.25], ["Ge", "8f", 0, 0.4329, 0.0907]], "relaxed_in": "r²SCAN", "before_relaxation": {"source": "a calculated one from the Alexandria database", "space_group": "Cmcm", "cell": {"a": 4.24, "b": 10.798, "c": 13.68}, "sites": [["Ca", "4c", 0, 0.0029, 0.25], ["Ca", "8f", 0, 0.2819, 0.6012], ["Rh", "4a", 0, 0, 0], ["Ge", "4c", 0, 0.2914, 0.25], ["Ge", "8f", 0, 0.4325, 0.091]]}}, "notes_on_the_results": {"notes": ["No lower state came from starting with parallel or opposed spins."]}, "run_times": {"relaxation_and_ground_state": ["The learned potential PET-MAD, first guess at the structure, which DFT may not use (14 atoms): 11 s on 4 vCPUs (AMD EPYC).", "r²SCAN single point, 3 runs (14 atoms): from 14 s (120 k-points, light settings) to 15 s (180 k-points, light settings) on 4 vCPUs (AMD EPYC), summing to 44 s.", "r²SCAN single point, 8 runs: from 14 s (14 atoms, 120 k-points, spin-polarised, light settings) to 30 s (28 atoms, 90 k-points, spin-polarised, light settings) on 16 vCPUs (AMD EPYC), summing to 2.7 min.", "r²SCAN relaxation (14 atoms, 180 k-points, 5 steps): 20 s on 16 vCPUs (Intel Xeon).", "r²SCAN single point with band energies (14 atoms, 180 k-points, bands at 150 k-points): 23 s on 16 vCPUs (AMD EPYC).", "Together these used 58 vCPU-minutes."]}}